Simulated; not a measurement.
{"formula": "Ti2Nb3Sn2", "space_group": "C2/m", "property": "plasma frequency and Fermi velocity", "method": {"name": "r²SCAN", "program": "The DFT code and BoltzTraP2 26.3.1", "known_error": "In our tests on 28 metals, its plasma frequencies missed the measured ones by 13% in the median and were mostly too high, most of all in the magnets Fe and FeSn, at 1.7 and 2.6 times the measured."}, "notes": ["BoltzTraP2 interpolated the bands from 1148 irreducible k-points. The sums over the Fermi surface are at 300 K, without spin–orbit coupling. The plasma frequency is Drude's, unscreened. All electrons are taken to have one mean free path λ, which isn't calculated. Correlations that make electrons heavier are left out."], "structure": {"cell": {"a": 10.036, "b": 3.566, "c": 7.324, "beta": 95.54}, "sites": [["Ti", "4i", 0.1441, 0, 0.4222], ["Nb", "2a", 0, 0, 0], ["Nb", "4i", 0.3004, 0, 0.8653], ["Sn", "4i", 0.4169, 0, 0.2817]], "relaxed_in": "r²SCAN", "starting_structure": "a calculated one from the Alexandria database"}, "values": {"plasma_frequency_eV": 2.56, "rms_fermi_velocity_1e5_m_per_s": 2.44, "resistivity_times_mean_free_path_1e-16_ohm_m2": 21.0, "lowest_plasma_frequency_eV": 2.2, "highest_plasma_frequency_eV": 2.94, "resistivity_times_mean_free_path_along_best_axis_1e-16_ohm_m2": 16.4, "resistivity_times_mean_free_path_along_worst_axis_1e-16_ohm_m2": 24.9}, "ground_state": {"method": "r²SCAN", "program": "dft", "energy_above_hull_meV_per_atom": 65, "magnetic_order": "none"}, "notes_on_the_results": {"notes": ["The plasma frequency is 2.94 eV along b, 2.47 at 6° from [101] and 2.20 at 12° from [10−1], with a root mean square of 2.56. On their own k-mesh, these sums have 0.78 states per eV and atom at the Fermi level.", "The resistivity times λ is 16.4 × 10⁻¹⁶ Ω m² along b, 24.0 along [101] and 24.9 at 18° from [10−1], with a harmonic mean of 21.0."]}, "run_times": {"this_property": ["r²SCAN single point with band energies, 5 runs (7 atoms, 384 k-points): from 10 s (bands at 427 k-points) to 16 s (bands at 1,148 k-points) on 16 vCPUs (AMD EPYC), summing to 62 s.", "BoltzTraP2, band interpolation and Boltzmann transport, 3 runs (7 atoms, 6 bands): from 2 s (168 irreducible k-points) to 7 s (1,148 irreducible k-points) on 4 vCPUs (AMD EPYC), summing to 12 s.", "Together these used 17 vCPU-minutes."]}}